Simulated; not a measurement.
{"formula": "Ca3Al3N5", "space_group": "P-1", "property": "spin–orbit splittings at the band edges", "method": {"name": "r²SCAN with spin–orbit coupling", "program": "dft", "known_error": "In our tests on 11 semiconductors with no atom heavier than tellurium, r²SCAN's split-off energies were typically 5% under the measured ones (in Carrier and Wei, arXiv:cond-mat/0403409), while its gaps are usually too narrow, and its spin splittings have had only one test against measurement (Sakano et al., arXiv:1205.3005)."}, "notes": ["The bands, and so the gap, were made self-consistent with spin–orbit coupling, with no atom moved.", "The crystal has an inversion, which with time reversal keeps every level twofold, so no band's spins are split.", "Coordinates of k are in the reciprocal axes of the conventional cell.", "The remaining notes are on the crystal's structure and ground state.", "The gap in r²SCAN is typically 20 to 30% too narrow, by our tests."], "values": {"r²SCAN_gap_without_the_coupling_eV": 3.18, "r²SCAN_gap_with_the_coupling_eV": 3.18, "valence_top_at": "near k = (0.48, 0.4, −0.58)", "conduction_bottom_at": "Γ", "valence_spin_splitting_meV": 0, "valence_spin_splitting_coefficient_α_eV_Å": 0, "conduction_spin_splitting_meV": 0, "conduction_spin_splitting_coefficient_α_eV_Å": 0}, "structure": {"cell": {"a": 5.626, "b": 6.91, "c": 8.286, "alpha": 108.28, "beta": 104.55, "gamma": 95.87}, "sites": [["Ca", "2i", 0.163, 0.1416, 0.2009], ["Ca", "2i", 0.1664, 0.3619, 0.8833], ["Ca", "2i", 0.3107, 0.9234, 0.6066], ["Al", "2i", 0.2057, 0.4532, 0.571], ["Al", "2i", 0.3746, 0.6231, 0.2898], ["Al", "2i", 0.4062, 0.8143, 0.9693], ["N", "2i", 0.113, 0.563, 0.3859], ["N", "2i", 0.2472, 0.7237, 0.1097], ["N", "2i", 0.2628, 0.022, 0.8978], ["N", "2i", 0.3365, 0.2094, 0.517], ["N", "2i", 0.4646, 0.6037, 0.7852]], "relaxed_in": "r²SCAN", "starting_structure": "a calculated one from the Materials Project"}, "ground_state": {"method": "r²SCAN", "program": "dft", "energy_above_hull_meV_per_atom": 0, "magnetic_order": "none"}, "notes_on_the_results": {"notes": ["Without the coupling, neither edge is a threefold level that lies clear of the other bands, so no split-off energy is given."]}, "run_times": {"this_property": ["r²SCAN+SOC single point with band energies (22 atoms, 36 k-points, with a search for the band edges over many further k-points): 17 s on 16 vCPUs (AMD EPYC)."]}}